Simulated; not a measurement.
{"title": "the first reaction of H• near the Si–O back bond of (*O)₂(*S)SiF, on α-cristobalite SiO₂(101) with 4.9 single silanols per nm²", "sort": "an etchant's first reaction at a bond", "process": "chemical etching, by neutral molecules or atoms in a vacuum, with no ions, light or solvent", "equation": "the surface + H(g) → H (on its neighbour O57), with none of the surface's bonds parted, though O57–Si81 is stretched to 2.3 Å", "notation": "A star marks an atom that is bound to the rest of the solid, a dot a dangling bond, and (g) one molecule or atom in the gas.", "surface": "α-cristobalite SiO₂(101) with 4.9 single silanols per nm². S took the place of one of the O atoms that bind the reacting atom to the solid. On the reacting Si atom, F took the place of OH.", "molecules": ["H, hydrogen atom"], "method": {"slab": "The slab was cut from the bulk crystal, with two sheets of tetrahedra. Its lowest layers are held at the bulk's places, and their cut bonds are capped with H. Its top was annealed with the learned potential PET-MAD-S 1.6, and r²SCAN+rVV10 then chose among several forms. For this record DFT relaxed all but the 40 held atoms of the slab's 111 (Si₃₂H₁₅SO₆₂F), in a periodic cell of 12.86 by 12.86 Å at 99° (1.63 nm²) that is 22.5 Å high.", "dft": "Plane-wave PAW DFT in our DFT code, with a cutoff of 570 eV (around which the plane waves fade out), the Γ point alone, Gaussian smearing of 0.01 eV and a dipole correction. Each gas is one molecule in a box, at the same cutoff. Structures were converged on r²SCAN+rVV10's own forces, to 0.03 eV/Å unless a doubt says otherwise, by our optimiser, in which a learned potential only chooses the next point. Each energy is then a single point with a search for lower electronic states, magnetic ones included. The values in HSE06-D3(BJ), rev-vdW-DF2, RPBE and ωB97M-V are such single points on r²SCAN+rVV10's structures, and not those methods' own minima or saddles. RPBE has no dispersion term, so can put a state that dispersion binds, as it does a large adsorbed molecule, far too high. VASP 6.6.1 repeated r²SCAN+rVV10's single points, with its own PAW datasets and a cutoff of 600 eV.", "search": "Paths were searched with the potential PET-MAD (PET-MAD-S 1.6, learned from r²SCAN without spin), with D3(BJ) added. From 3 choices of reacting atoms it relaxed 128 poses with the bonds half made, tried to climb from 14 of them to saddles, and drove the bonds from 42 other starts, and found 0 paths. The choices were of these sorts: at the reacting atom; at its neighbour. 2 of the lowest paths were then tried in DFT. The record gives one that runs downhill from the gas if there is one, and otherwise the lowest, preferring those without side reactions. Each saddle has a negative curvature in DFT, and was followed down on both sides. A lower path, or another reaction altogether, may exist. Any barrier between the gas and the path's start wasn't searched for in DFT. Beside those counts, a second search from 30 new starts, with another learned potential, offered DFT two further paths. The path that is given came from it. Paths that begin after some other reaction were refused.", "clusters": "A value “on a cluster” is the slab's in ωB97M-V, plus the named method's less ωB97M-V's on H7OSi2, which is cut from each structure around the reacting atoms, with H on its 6 cut bonds. A gas is its own cluster. Those runs are our DFT code's, all-electron and scalar-relativistic, with the functionals in x2c-TZVPPall with added diffuse functions, and with no counterpoise correction. CCSD(T) is on restricted Hartree–Fock orbitals, with a frozen core and frozen natural orbitals, in x2c-TZVPPall, and MP2 adds the step to x2c-QZVPPall with diffuse functions, without extrapolating. Whatever the cluster leaves out, such as most of a molecule's binding by dispersion, stays the hybrid's.", "zero_point_terms": "They are harmonic, from the vibrations of 4 atoms at and around the reacting bonds, with all the others held.", "warnings": "The optimiser's points go through the program's interface for dynamics, which can warn of a trajectory's energy whenever the search jumps to an unrelated structure. A real change of electronic state at a given structure shows against its single point, and is then listed as a doubt."}, "known_errors": ["For five abstractions of H from silanes and germane by H or Br atoms in the gas, whose measured activation energies are 0.03 to 0.22 eV, r²SCAN+rVV10 and HSE06-D3(BJ) gave no barrier, and CCSD(T) on r²SCAN+rVV10's paths was 67% too low, so all missed our mark. The highest step of one atom's removal didn't predict the measured activation energies of eight whole etches of Si and SiO₂, and missed our mark. Three of those, all by halogens or their atoms, had a stage for which no path to a stable product was found, and the other five were off by 0.8 eV on average (about 80%).", "In a random 44 steps with a whole barrier, a harder search from another seed moved that by a mean 0.04 eV (3%), and lowered no highest saddle by over 0.05 eV, but in two it found only a barrier 0.3 or 0.5 eV (5 or 48%) higher. Of eight with a partial or stray path, it lowered one by 1.05 eV (75% of those barriers' mean). Of 11 with no barrier, it gave a saddle in one. ", "Energies are electronic ones, extrapolated to no smearing, with no zero-point, thermal or entropy terms and no spin–orbit coupling. They hold for this slab and coverage, and the slab's size wasn't varied for this case.", "Only this bond was searched, so the etchant may react more easily at another. "], "doubts": ["Semilocal DFT spreads an unpaired electron too widely, which usually lowers a radical's barriers, and can remove them."], "reacting_bonds": {"mechanism_searched": "A search for the cleavage of just this bond found no path from the whole etchant and surface. So this one asked only for the radical's binding to either of its atoms, and the equation tells what followed.", "how_the_search_began": "at its neighbour", "bonds_to_form": ["O57–H112"]}, "outcome": "One saddle was found on the path.", "values": [{"quantity": "barrier", "definition": "The energy of the saddle less that of the adsorbed complex. The path itself starts 0.22 eV above the latter, and no barrier between those two was calculated. That minimum lies above the reactants apart in ωB97M-V, so there the rise from the gas is larger.", "eV": {"r²SCAN+rVV10": 1.45, "CCSD(T) on a cluster": null, "HSE06-D3(BJ)": 1.63, "rev-vdW-DF2": 1.2, "RPBE": 1.44, "ωB97M-V": 1.73, "r²SCAN+rVV10 in VASP": 1.45}, "agreement": "The slab's 4 methods with dispersion span 0.53 eV, or 37% of r²SCAN+rVV10's value.", "zero_point_term_to_add_eV": {"r²SCAN+rVV10": 0.03}}, {"quantity": "saddle's energy from the gas", "definition": "The energy of the saddle less that of the reactants apart. It's negative where the saddle lies below the gas's level.", "eV": {"r²SCAN+rVV10": 1.37, "CCSD(T) on a cluster": null, "HSE06-D3(BJ)": 1.6, "rev-vdW-DF2": 1.12, "RPBE": 1.5, "ωB97M-V": 1.77, "r²SCAN+rVV10 in VASP": 1.36}, "agreement": "The slab's 4 methods with dispersion agree on the sign, and span 0.65 eV, or 47% of r²SCAN+rVV10's value. RPBE, without dispersion, has the same sign as r²SCAN+rVV10.", "zero_point_term_to_add_eV": {"r²SCAN+rVV10": 0.06}}, {"quantity": "reverse barrier", "definition": "The energy of the saddle less that of the path's end.", "eV": {"r²SCAN+rVV10": 0.65, "CCSD(T) on a cluster": null, "HSE06-D3(BJ)": 0.78, "rev-vdW-DF2": 0.6, "RPBE": 0.66, "ωB97M-V": 0.89, "r²SCAN+rVV10 in VASP": 0.66}, "agreement": "The slab's 4 methods with dispersion span 0.29 eV, or 45% of r²SCAN+rVV10's value.", "zero_point_term_to_add_eV": {"r²SCAN+rVV10": -0.19}}, {"quantity": "largest rise", "definition": "Each method's own largest rise from one state to a later one, between the reactants and the products, among the states that it calculated. In r²SCAN+rVV10 it's from the adsorbed complex to the saddle.", "eV": {"r²SCAN+rVV10": 1.45, "CCSD(T) on a cluster": null, "HSE06-D3(BJ)": 1.63, "rev-vdW-DF2": 1.2, "RPBE": 1.5, "ωB97M-V": 1.77, "r²SCAN+rVV10 in VASP": 1.45}, "agreement": "The slab's 4 methods with dispersion span 0.57 eV, or 39% of r²SCAN+rVV10's value.", "zero_point_term_to_add_eV": {"r²SCAN+rVV10": 0.03}}, {"quantity": "adsorption energy", "definition": "The energy of the adsorbed complex less that of the reactants apart. It's negative where the gas binds, before it reacts. Only places near the reacting sites were searched.", "eV": {"r²SCAN+rVV10": -0.08, "CCSD(T) on a cluster": 0.03, "HSE06-D3(BJ)": -0.04, "rev-vdW-DF2": -0.08, "RPBE": 0.05, "ωB97M-V": 0.04, "r²SCAN+rVV10 in VASP": -0.09}, "agreement": "The slab's 4 methods with dispersion disagree on the sign, and span 0.12 eV. RPBE, without dispersion, has the opposite sign to r²SCAN+rVV10.", "zero_point_term_to_add_eV": {"r²SCAN+rVV10": 0.04}}, {"quantity": "reaction energy", "definition": "The energy of the path's end less that of the reactants apart. It's negative where the step releases energy. The product is the minimum in which this path ends, and may not be the lowest.", "eV": {"r²SCAN+rVV10": 0.72, "CCSD(T) on a cluster": null, "HSE06-D3(BJ)": 0.82, "rev-vdW-DF2": 0.52, "RPBE": 0.83, "ωB97M-V": 0.89, "r²SCAN+rVV10 in VASP": 0.71}, "agreement": "The slab's 4 methods with dispersion agree on the sign, and span 0.37 eV, or 51% of r²SCAN+rVV10's value. RPBE, without dispersion, has the same sign as r²SCAN+rVV10.", "zero_point_term_to_add_eV": {"r²SCAN+rVV10": 0.25}}], "rate_constants": {"about": "log₁₀ of rates in s⁻¹ over one saddle at one site, by harmonic transition-state theory. Each takes its method's energies, and r²SCAN+rVV10's quantum vibrations of the atoms that the zero-point terms cover, with those under 50 cm⁻¹ raised to that. The spread is that of the methods with dispersion. It isn't the whole error, since tunnelling, other paths, anharmonic motion and the other atoms' entropy are left out. None is given where a barrier is too low for the theory, or from a molecule that the method binds by under 3kT. They haven't been checked against measurements, and aren't rates of growth or etching.", "tables": [{"of": "From the gas over the saddle. It's for a free site and an ideal gas at 1 Torr, and holds while adsorbed molecules mostly desorb again. None is given where they would mostly fill the site.", "rates": [{"celsius": 25, "log10_per_second": {"r²SCAN+rVV10": -18.8, "HSE06-D3(BJ)": -22.6, "rev-vdW-DF2": -14.6, "RPBE": -21.0, "ωB97M-V": -25.6}, "spread_in_decades": 11.0}, {"celsius": 250, "log10_per_second": {"r²SCAN+rVV10": -8.6, "HSE06-D3(BJ)": -10.8, "rev-vdW-DF2": -6.2, "RPBE": -9.8, "ωB97M-V": -12.5}, "spread_in_decades": 6.3}, {"celsius": 600, "log10_per_second": {"r²SCAN+rVV10": -3.1, "HSE06-D3(BJ)": -4.4, "rev-vdW-DF2": -1.7, "RPBE": -3.9, "ωB97M-V": -5.5}, "spread_in_decades": 3.8}]}, {"of": "Backwards from the path's end over the saddle.", "rates": [{"celsius": 25, "log10_per_second": {"r²SCAN+rVV10": 4.9, "HSE06-D3(BJ)": 2.8, "rev-vdW-DF2": 5.8, "RPBE": 4.6, "ωB97M-V": 0.9}, "spread_in_decades": 4.9}, {"celsius": 250, "log10_per_second": {"r²SCAN+rVV10": 8.4, "HSE06-D3(BJ)": 7.2, "rev-vdW-DF2": 8.9, "RPBE": 8.2, "ωB97M-V": 6.1}, "spread_in_decades": 2.8}, {"celsius": 600, "log10_per_second": {"r²SCAN+rVV10": 10.3, "HSE06-D3(BJ)": 9.6, "rev-vdW-DF2": 10.6, "RPBE": 10.2, "ωB97M-V": 8.9}, "spread_in_decades": 1.7}]}]}, "notes": ["CCSD(T) on a cluster gave no energy for the saddle and the path's end. A closed shell or a doublet on the cluster can't stand for the slab's spin."], "states": {"about": "All of these are r²SCAN+rVV10's, unless a key names another method. An atom's number is its place in the cell, and a bonded neighbour is any atom within about 1.3 times the sum of the covalent radii, which at a saddle can be a mere contact. Energies count from the surface before the step, with any arriving gas far away. An imaginary wavenumber is from DFT's curvature along a direction that the optimiser's model gave, so its size is a lower limit. Stiff vibrations are the harmonic ones above 1300 cm⁻¹, of the atoms around the reacting bonds alone. Atoms' moments are Hirshfeld's. A slab's gap and edges are those of the whole thin slab at its k-points, surface states and underside included, so they aren't the material's own. The dipole is the whole cell's, and is positive where its positive end is on top.", "in_order": [{"state": "the surface before the step", "is": "a minimum", "bonded_neighbours_Å": {"O57": "Si81 1.61, Si53 1.62"}, "bader_charges_e": {"O57": -1.68}, "gap_eV": {"r²SCAN+rVV10": 5.66, "HSE06-D3(BJ)": 6.43}, "band_edges_from_the_vacuum_eV": {"r²SCAN+rVV10": {"highest_filled": -7.24, "lowest_empty": -1.57}, "HSE06-D3(BJ)": {"highest_filled": -7.82, "lowest_empty": -1.4}}, "dipole_e_Å": -0.12}, {"state": "the arriving gas", "is": "an atom of H", "bonded_neighbours_Å": {"H112": "none"}, "bader_charges_e": {"H112": 0.0}, "moments_muB": {"molecule": 1.0, "H112": 1.0}}, {"state": "the adsorbed complex", "is": "a minimum off the path, the lowest that was found with the gas whole, which may lie at another site", "energy_eV": -0.08, "lengths_Å": {"H112–H102": 2.05, "H112–O97": 2.74}, "bonded_neighbours_Å": {"O97": "H101 0.96, Si73 1.62", "H102": "O98 0.96", "H112": "none"}, "bader_charges_e": {"O97": -1.45, "H102": 0.61, "H112": 0.02}, "moments_muB": {"cell": 1.0, "H112": 0.87}, "gap_eV": {"r²SCAN+rVV10": 4.18, "HSE06-D3(BJ)": 5.84}, "dipole_e_Å": -0.09}, {"state": "the path's start", "is": "a minimum", "energy_eV": 0.13, "lengths_Å": {"O57–H112": 2.29}}, {"state": "the saddle", "is": "a saddle", "energy_eV": 1.37, "lengths_Å": {"O57–H112": 1.2}, "imaginary_wavenumber_per_cm": 1251, "bonded_neighbours_Å": {"O57": "H112 1.20, Si53 1.69, Si81 1.77", "H112": "O57 1.20"}, "bader_charges_e": {"O57": -1.56, "H112": 0.27}, "moments_muB": {"cell": 1.0, "H112": 0.27, "Si81": 0.23, "O57": 0.12, "S85": 0.12}, "gap_eV": {"r²SCAN+rVV10": 1.64, "HSE06-D3(BJ)": 1.98}, "dipole_e_Å": -0.17}, {"state": "the path's end", "is": "a minimum", "energy_eV": 0.72, "lengths_Å": {"O57–H112": 0.97}, "stiff_vibrations_per_cm": [3585], "bonded_neighbours_Å": {"O57": "H112 0.97, Si53 1.66, Si81 2.26", "H112": "O57 0.97"}, "bader_charges_e": {"O57": -1.47, "H112": 0.63}, "moments_muB": {"cell": 1.0, "Si81": 0.53, "S85": 0.19}, "gap_eV": {"r²SCAN+rVV10": 2.23, "HSE06-D3(BJ)": 2.73}, "dipole_e_Å": -0.18}]}, "structures": {"about": "Positions in Å of the reacting groups and the atoms that hold them, with the vacuum along +z. The minima and saddles are r²SCAN+rVV10's. The slab is periodic in its plane, so two bonded atoms may be printed a cell apart.", "the path's start": "Si53 6.31 9.97 11.31; O57 5.36 11.24 11.65; Si81 4.93 12.22 12.85; H112 3.55 10.28 10.63", "the saddle": "Si53 6.28 9.83 11.28; O57 5.01 10.90 11.57; Si81 5.01 12.18 12.80; H112 4.07 10.40 11.01", "the path's end": "Si53 6.19 9.67 11.24; O57 4.79 10.52 11.49; Si81 5.10 12.36 12.76; H112 3.99 9.99 11.66"}, "run_times": ["relaxations with the learned potential PET-MAD and D3(BJ) (111 atoms): 95 s on 8 vCPUs (AMD EPYC).", "r²SCAN+rVV10 relaxation in our DFT code, with the learned potential PET-MAD choosing the steps, 4 runs (111 to 112 atoms): 31 to 161 s each on 16 vCPUs (AMD EPYC).", "r²SCAN+rVV10 single point in our DFT code, with a search for lower electronic states, 7 runs (111 to 112 atoms): 42 to 180 s each on 16 vCPUs (AMD EPYC, Intel Xeon).", "search for the step's paths with the learned potential PET-MAD and D3(BJ), 2 runs (112 atoms): 1,104 to 4,363 s each on 16 vCPUs (AMD EPYC, Intel Xeon).", "starts for a second search with the learned potential PET-MAD and D3(BJ), 2 runs (112 atoms): 200 to 262 s each on 8 vCPUs (AMD EPYC, Intel Xeon).", "searches for saddles and their ends with a learned potential, and not DFT, 2 runs (112 atoms): 51 to 135 s each on one shared H100.", "search for the lowest product with the learned potential PET-MAD and D3(BJ) (112 atoms): 193 s on 16 vCPUs (AMD EPYC).", "r²SCAN+rVV10 relaxation of a molecule in our DFT code, with the learned potential PET-MAD choosing the steps (1 atoms): 28 s on 8 vCPUs (AMD EPYC).", "r²SCAN+rVV10 single point of a molecule in our DFT code, with a search for lower electronic states (1 atoms): 33 s on 8 vCPUs (AMD EPYC).", "single points on a second search's paths with the learned potential PET-MAD and D3(BJ) (112 atoms): 60 s on 4 vCPUs (Intel Xeon).", "r²SCAN+rVV10 search for saddles and their ends in our DFT code, with the learned potential PET-MAD choosing the steps, 2 runs (112 atoms): 3,223 to 7,347 s each on 16 vCPUs (AMD EPYC, Intel Xeon).", "rev-vdW-DF2 single point of a molecule in our DFT code, with a search for lower electronic states (1 atoms): 14 s on 8 vCPUs (AMD EPYC).", "RPBE single point of a molecule in our DFT code, with a search for lower electronic states (1 atoms): 9 s on 8 vCPUs (AMD EPYC).", "HSE06-D3(BJ) single point of a molecule in our DFT code, with a search for lower electronic states (1 atoms): 10 s on 8 vCPUs (AMD EPYC).", "ωB97M-V single point of a molecule in our DFT code, with a search for lower electronic states (1 atoms): 30 s on 8 vCPUs (AMD EPYC).", "rev-vdW-DF2 single point in our DFT code, with a search for lower electronic states (111 atoms): 29 s on 16 vCPUs (AMD EPYC).", "RPBE single point in our DFT code, with a search for lower electronic states (111 atoms): 26 s on 16 vCPUs (AMD EPYC).", "HSE06-D3(BJ) single point in our DFT code, with a search for lower electronic states (111 atoms): 14 s on one H200.", "ωB97M-V single point in our DFT code, with a search for lower electronic states (111 atoms): 31 s on one H100.", "rev-vdW-DF2 single points on 3 structures in our DFT code, with a search for lower electronic states (112 atoms): 686 s on 16 vCPUs (Intel Xeon).", "RPBE single points on 3 structures in our DFT code, with a search for lower electronic states (112 atoms): 128 s on 16 vCPUs (AMD EPYC).", "HSE06-D3(BJ) single points on 3 structures in our DFT code, with a search for lower electronic states (112 atoms): 421 s on 16 vCPUs (AMD EPYC).", "ωB97M-V single points on 3 structures in our DFT code, with a search for lower electronic states (112 atoms): 1,635 s on 16 vCPUs (AMD EPYC).", "r²SCAN+rVV10 force constants by finite differences in our DFT code, 4 runs (111 to 112 atoms): 262 to 963 s each on 16 vCPUs (AMD EPYC, Intel Xeon).", "r²SCAN+rVV10 force constants by finite differences in our DFT code (1 atoms): 32 s on 8 vCPUs (AMD EPYC).", "single points of a molecule or a capped cluster in HSE06-D3(BJ), ωB97M-V, r²SCAN+rVV10, in a triple-zeta basis, in our DFT code, 3 runs (1 to 10 atoms): 4 to 10 s each on 8 vCPUs (AMD EPYC, AMD EPYC 9755).", "CCSD(T) of a molecule or a capped cluster in a triple-zeta basis, with MP2 in a quadruple-zeta one, in our DFT code, 3 runs (1 to 10 atoms): 3 to 64 s each on 8 vCPUs (AMD EPYC, AMD EPYC 9755).", "search for open lines to the bond with the learned potential PET-MAD and D3(BJ) (112 atoms): 860 s on 16 vCPUs (AMD EPYC).", "r²SCAN+rVV10 search for a direct attack in our DFT code, with the learned potential PET-MAD choosing the steps, 5 runs (112 atoms): 688 to 989 s each on 16 vCPUs (AMD EPYC, Intel Xeon)."]}